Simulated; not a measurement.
{"formula": "Sr2CoO4", "space_group": "Pmmn", "property": "electric field gradients and quadrupole couplings", "method": {"name": "r²SCAN+U (U = 2.3 eV on Co)", "program": "dft", "known_error": "In our tests on 74 crystals, none a known magnet or with a U, 83 quadrupole couplings lay typically 10% from the measured ones, but small ones can be far off, and in four salts with nearly degenerate d orbitals Fe's Mössbauer splittings were mostly 1.6 to 3 times too large."}, "notes": ["The gradients are for atoms at rest. Vzz is the tensor's principal value of largest size. A coupling is the size of eQVzz/h, for the isotope's tabulated quadrupole moment Q (Stone, IAEA, INDC(NDS)-0833, 2021). A site's number counts its element's sites in the structure's order.", "The gradients are those of the magnetic state, whose order, uneven filling of the orbitals or slight distortion can give a site a gradient or an asymmetry that the structure's symmetry forbids. Where it makes a site's atoms differ, the largest is given. An NQR line leaves out the hyperfine field of that order, which would split it.", "The remaining notes are on the crystal's structure and ground state.", "r²SCAN+U can choose the wrong magnetic order, or give one to a crystal that really has none."], "caution": "The crystal's structure or ground state is in some doubt; see the notes after the results.", "values": {"sites": {"Sr1": {"Vzz_1e21_V_per_m2": -2.66, "asymmetry": 0.43, "isotope": "87Sr", "quadrupole_coupling_size_MHz": 19.6, "highest_NQR_line_MHz": 3.22}, "Sr2": {"Vzz_1e21_V_per_m2": -1.38, "asymmetry": 0.72, "isotope": "87Sr", "quadrupole_coupling_size_MHz": 10.1, "highest_NQR_line_MHz": 1.62}, "Co1": {"Vzz_1e21_V_per_m2": 13.3, "asymmetry": 0.04, "Vzz_axis": "along c (towards a neighbouring O)", "isotope": "59Co", "quadrupole_coupling_size_MHz": 135, "highest_NQR_line_MHz": 28.8}, "Co2": {"Vzz_1e21_V_per_m2": 11.1, "asymmetry": 0.27, "Vzz_axis": "along b (towards a neighbouring O)", "isotope": "59Co", "quadrupole_coupling_size_MHz": 113, "highest_NQR_line_MHz": 24.1}, "O1": {"Vzz_1e21_V_per_m2": 10.9, "asymmetry": 0.04, "isotope": "17O", "quadrupole_coupling_size_MHz": 6.75, "highest_NQR_line_MHz": 2.02}, "O2": {"Vzz_1e21_V_per_m2": 10.8, "asymmetry": 0.04, "isotope": "17O", "quadrupole_coupling_size_MHz": 6.68, "highest_NQR_line_MHz": 2.0}, "O3": {"Vzz_1e21_V_per_m2": 13.2, "asymmetry": 0.08, "isotope": "17O", "quadrupole_coupling_size_MHz": 8.2, "highest_NQR_line_MHz": 2.46}, "O4": {"Vzz_1e21_V_per_m2": 15.2, "asymmetry": 0.19, "isotope": "17O", "quadrupole_coupling_size_MHz": 9.43, "highest_NQR_line_MHz": 2.81}, "O5": {"Vzz_1e21_V_per_m2": 10.3, "asymmetry": 0.07, "isotope": "17O", "quadrupole_coupling_size_MHz": 6.36, "highest_NQR_line_MHz": 1.91}, "O6": {"Vzz_1e21_V_per_m2": 5.79, "asymmetry": 0.34, "isotope": "17O", "quadrupole_coupling_size_MHz": 3.58, "highest_NQR_line_MHz": 1.05}}}, "structure": {"origin_choice": 2, "cell": {"a": 3.905, "b": 12.344, "c": 7.621}, "sites": [["Sr", "4e", 0.25, 0.6088, 0.1206], ["Sr", "4e", 0.25, 0.6082, 0.6289], ["Co", "2a", 0.25, 0.25, 0.1257], ["Co", "2a", 0.25, 0.25, 0.6249], ["O", "2a", 0.25, 0.25, 0.3597], ["O", "2a", 0.25, 0.25, 0.8912], ["O", "2b", 0.25, 0.75, 0.3757], ["O", "2b", 0.25, 0.75, 0.8739], ["O", "4e", 0.25, 0.09, 0.1265], ["O", "4e", 0.25, 0.0974, 0.6242]], "relaxed_in": "r²SCAN+U (U = 2.3 eV on Co)", "starting_structure": "a calculated one from the Materials Project"}, "ground_state": {"method": "r²SCAN+U", "program": "dft", "energy_above_hull_meV_per_atom": 6, "magnetic_order": "ferromagnetic", "kind_of_order_is_decided_in_this_method": false}, "notes_on_the_results": {"notes": ["By Löwdin's projections, Co1's d orbitals hold 6.93 electrons, and dxy + dx²−y² − (dxz + dyz)/2 − dz² is +0.66, with z along the axis of Vzz; Co2's d orbitals hold 6.90 electrons, and dxy + dx²−y² − (dxz + dyz)/2 − dz² is +0.59, with z along the axis of Vzz. These counts move charge from anions to cations, so they compare only between sites with like neighbours, and to about 0.03 electron. A positive imbalance makes Vzz more positive, but uneven p orbitals, which aren't counted, often outweigh it.", "At Sr1, Sr2, O1, O2, O3, O4, O5 and O6, a coarser mesh of k-points may change the gradient by up to a quarter, or by 0.04 × 10²¹ V/m² where it is small.", "The remaining notes are on the crystal's structure and ground state.", "Another structure of this formula, one from the Materials Project in space group C2/m, lies 5 meV per atom below the crystal.", "The magnetic order is undecided, since the lowest states are too close to rank with confidence.", "The electrons with a U may settle in several states, and this is the lowest that a search found in this cell.", "The crystal comes out as a metal with its U, which suits insulators: a U favours moments, and an order of charges or orbitals that would open a gap can be missed."]}, "run_times": {"this_property": ["r²SCAN+U single point with electric field gradients, 2 runs (28 atoms, spin-polarised): 84 s (270 k-points) and 1.8 min (162 k-points) on 16 vCPUs (Intel Xeon).", "r²SCAN+U single point (28 atoms, 264 k-points, spin-polarised): 2.5 min on 16 vCPUs (Intel Xeon).", "Together these used 90 vCPU-minutes."]}}